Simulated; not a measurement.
{"layers_of": "TiCp", "formula": "TiC5H5", "series": "Only the coverage changes.", "abbreviations": {"Cp": "cyclopentadienyl, C5H5"}, "face": "TiN(100)", "about": "Part of a network of reactions for the thermal atomic layer deposition of TiN on itself. The slab was cut from the crystal at rev-vdW-DF2's lattice (a = 4.230 Å), and is 6.4 Å thick, with its lowest 50% of atoms held and N and Ti outermost. In rev-vdW-DF2 it had the lowest surface energy of 6 endings with the film's own formula, of 6 low-index faces that aren't polar, each in its smallest cell. In rev-vdW-DF2's tests of this slab with Cl, CO and an adatom, a finer k-mesh than the energies' moved an energy of adsorption by up to 0.03 eV (1.4%), a wider cell (where the site was the same) by 0.010 eV (0.5%), and more held layers by 0.12 eV (6.2%), where the percentages are of those energies' mean size. Its low work function can bring the program's warning of density in the vacuum, but 7.5 Å more vacuum moved the energies of NH₃, NH₂ and Br by under 0.001 eV (0.1% of their binding). Vibrations are taken on a rigid slab, so by the reduced mass the stretch of a bond to one of its N, other than H's, can be a quarter or more too low.", "method": "Plane-wave PAW DFT in our DFT code. rev-vdW-DF2 made the structures and vibrations, from starts that learned potentials proposed, and r²SCAN+rVV10, optB88-vdW and RPBE are single points on those structures. optB88-vdW is close kin to rev-vdW-DF2, so their agreement shows little. RPBE has no dispersion, so it binds large fragments too weakly, to the slab and to each other. A star marks what is adsorbed. Energies are electronic, with no zero-point energy unless they say so. PET-MAD ran with D3 dispersion. The slab is Ti60N60, with its lowest 60 atoms held, in a cell of 1.34 nm² by 25 Å, with a dipole correction. Its k-mesh is 2×2 shifted for structures and 2×2 shifted for energies, which are extrapolated from a Gaussian smearing of 0.2 eV. Each energy had a search for lower electronic states. rev-vdW-DF2's also tested for a magnet, and the other methods have spin only where it found one. Each layer is the lowest that was found with every copy whole and touching the slab, and with no atom of the slab over about 1.8 Å from its site. It has to repeat with the cell, so an order that doesn't fit is missed. Copies may not come within bonding distance, of about 1.25 single bonds, except by metal, Si or B atoms, or as bare P. Nothing here tests a layer against breaking up, or against a compound of the film. The cell holds only a few copies, and some counts can't pack evenly in it. So where the binding jumps, and by how much, depends on the cell as well as on the ligand. ", "known_errors": ["Against 9 binding energies of H, O and small molecules on Ru, Rh and Ir, derived from measurements, the mean absolute error was 0.33 eV (29% of the mean size) in rev-vdW-DF2, 0.49 (43%) in r²SCAN+rVV10, 0.33 (29%) in optB88-vdW and 0.29 (25%) in RPBE. In rev-vdW-DF2, all of them were too strong. RPBE's error is mostly that of NH₃ and two alkanes, which it binds too weakly or not at all. In rev-vdW-DF2, 7 differences between them of over 0.2 eV (0.61 on average) were 25% off, and 100% had the right sign. So rev-vdW-DF2 missed our pass mark (0.2 eV and 25%, with differences under 50% off and 85% right in sign). Trends between faces are barely tested. No measured case had a halogen, a precursor or a large ligand, or was on Mo or a compound.", "Against the 7 densest layers seen in vacuum on Ru and Rh, the mean absolute error was 0.10 of a layer (17% of the mean size) in rev-vdW-DF2, 0.14 (23%) in r²SCAN+rVV10, 0.10 (17%) in optB88-vdW and 0.08 (14%) in RPBE. Ours end where one more molecule binds by under 30 kT, partly at assumed temperatures, and Cl's and Br's were 56% and 31% too dense in rev-vdW-DF2, though slow sticking may limit the measured ones. Against 2 measured falls of binding with coverage on Ru, the mean absolute error was 0.18 eV (41% of the mean size) in rev-vdW-DF2, 0.15 (34%) in r²SCAN+rVV10, 0.18 (40%) in optB88-vdW and 0.07 (16%) in RPBE. So rev-vdW-DF2 met our pass mark (20% in the layers, and 0.2 eV and 50% in the falls). No measured case was of a large ligand, or on Mo or a compound.", "For 42 random fragments and faces, a search twice as long from another seed differed by 0.010 eV a copy on average over 216 counts (4% of their mean change with coverage), and 0.24 at worst, where no atom of the slab had moved by over 0.8 Å. Where one had, it was 0.037 eV a copy on average over 69 counts (11% of their mean change with coverage), and 0.23 at worst.", "In 54 random cases with no spin in the narrower cells, VASP's r²SCAN+rVV10 gave the changes in a copy's mean energy with coverage within 0.011 eV of this program's on average (2.4% of their mean size), and 0.05 eV at worst."], "search": "At each count the learned potential PET-MAD began 64 to 128 relaxations, of ordered and random arrangements and of changes to the lowest. Another learned potential also ranked the lowest, with short anneals. DFT relaxed up to 5 of each count, and a lower one may exist.", "reaction": "Ti(solid) + 5 CH4(g) → Ti(Cp)* + 7.5 H2(g)", "how_to_read": "A further copy's energy is the mean for those added since the row before. Structures have z from the clean slab's highest atom, and leave out H. Distances between copies leave out H.", "clean_face_in_rev-vdW-DF2": {"sides_Å": [[12.33, 0.0], [-5.8, 10.88]], "repeats_of_its_smallest_cell": 15, "work_function_eV": 3.18, "highest_atoms_Å": "Ti -0.35 7.62 -2.17; Ti 2.55 8.34 -2.17; Ti 5.45 9.07 -2.17; Ti 0.37 4.72 -2.17; Ti 3.27 5.44 -2.17; Ti 6.18 6.17 -2.17; Ti -3.25 6.89 -2.17; Ti 1.10 1.81 -2.17; Ti 4.00 2.54 -2.17; Ti 6.90 3.26 -2.17; Ti 9.80 3.99 -2.17; Ti -3.98 9.79 -2.17; Ti -1.08 10.52 -2.17; Ti 7.63 0.36 -2.17; Ti 10.53 1.09 -2.17; N -2.17 8.71 -2.15; N 0.74 9.43 -2.15; N 3.64 10.16 -2.15; N -1.44 5.80 -2.15; N 1.46 6.53 -2.15; N 4.36 7.25 -2.15; N 7.26 7.98 -2.15; N -0.72 2.90 -2.15; N 2.19 3.63 -2.15; N 5.09 4.35 -2.15; N 7.99 5.08 -2.15; N 0.01 0.00 -2.15; N 2.91 0.73 -2.15; N 5.81 1.45 -2.15; N 8.72 2.18 -2.15; Ti -2.17 8.71 -0.15; Ti 0.74 9.43 -0.15; Ti 3.64 10.16 -0.15; Ti -1.44 5.80 -0.15; Ti 1.46 6.53 -0.15; Ti 4.36 7.25 -0.15; Ti 7.26 7.98 -0.15; Ti -0.72 2.90 -0.15; Ti 2.19 3.63 -0.15; Ti 5.09 4.35 -0.15; Ti 7.99 5.08 -0.15; Ti 0.01 0.00 -0.15; Ti 2.91 0.73 -0.15; Ti 5.81 1.45 -0.15; Ti 8.72 2.18 -0.15; N -0.35 7.62 0.00; N 2.55 8.34 0.00; N 5.45 9.07 0.00; N 0.37 4.72 0.00; N 3.27 5.44 0.00; N 6.18 6.17 0.00; N -3.25 6.89 0.00; N 1.10 1.81 0.00; N 4.00 2.54 0.00; N 6.90 3.26 0.00; N 9.80 3.99 0.00; N -3.98 9.79 0.00; N -1.08 10.52 0.00; N 7.63 0.36 0.00; N 10.53 1.09 0.00"}, "layers": [{"copies": 1, "per_nm²": 0.7, "each_further_copy_eV": {"rev-vdW-DF2": 5.2, "r²SCAN+rVV10": 5.6, "optB88-vdW": 5.05, "RPBE": 6.34, "range": "1.29 eV, 23% of their mean size (0.55 eV without RPBE)", "signs": "agree"}, "in_rev-vdW-DF2": {"copies_by_their_bonds": {"Ti to 1 N and 4 Ti": 1}, "bonds_to_the_slab_Å": {"Ti–N": "1.92", "Ti–Ti": "2.98 to 2.99"}, "mean_bader_charge_e": 0.44, "work_function_eV": 3.48, "moment_of_the_cell_μB": 1.72, "largest_move_of_a_slab_atom_Å": 0.09, "structure_Å": "Ti 5.46 9.07 1.91; C 5.67 7.90 4.00; C 4.41 8.54 4.00; C 4.63 9.95 3.94; C 6.04 10.17 3.90; C 6.68 8.89 3.94"}}, {"copies": 2, "per_nm²": 1.5, "each_further_copy_eV": {"rev-vdW-DF2": 3.93, "r²SCAN+rVV10": 4.63, "optB88-vdW": 3.82, "RPBE": 5.85, "range": "2.03 eV, 45% of their mean size (0.81 eV without RPBE)", "signs": "agree"}, "mean_of_all_copies_eV": {"rev-vdW-DF2": 4.56, "r²SCAN+rVV10": 5.12, "optB88-vdW": 4.43, "RPBE": 6.1}, "in_rev-vdW-DF2": {"copies_by_their_bonds": {"Ti to 1 N and 4 Ti": 2}, "bonds_to_the_slab_Å": {"Ti–N": "1.95", "Ti–Ti": "2.89 to 3.09"}, "to_the_nearest_other_copy_Å": "2.68", "contacts_of_bonding_length_between_copies": {"Ti–Ti": 1}, "mean_bader_charge_e": 0.29, "work_function_eV": 3.34, "largest_move_of_a_slab_atom_Å": 0.14, "structure_Å": "Ti 6.02 6.16 1.94; C 6.31 5.24 4.16; C 6.90 6.53 4.14; C 7.97 6.52 3.22; C 8.05 5.20 2.67; C 7.02 4.41 3.26; Ti 3.44 5.45 1.94; C 2.56 5.09 4.15; C 1.48 5.09 3.22; C 1.40 6.41 2.67; C 2.43 7.20 3.25; C 3.15 6.38 4.16"}}, {"copies": 3, "per_nm²": 2.2, "each_further_copy_eV": {"rev-vdW-DF2": 3.81, "r²SCAN+rVV10": 4.35, "optB88-vdW": 3.67, "RPBE": 5.47, "range": "1.80 eV, 42% of their mean size (0.68 eV without RPBE)", "signs": "agree"}, "mean_of_all_copies_eV": {"rev-vdW-DF2": 4.31, "r²SCAN+rVV10": 4.86, "optB88-vdW": 4.18, "RPBE": 5.89}, "in_rev-vdW-DF2": {"copies_by_their_bonds": {"Ti to 1 N and 4 Ti": 2, "C to 1 Ti; Ti to 1 N and 4 Ti": 1}, "bonds_to_the_slab_Å": {"C–Ti": "2.63", "Ti–N": "1.98 to 1.99", "Ti–Ti": "2.73 to 3.27"}, "to_the_nearest_other_copy_Å": "2.80", "contacts_of_bonding_length_between_copies": {"Ti–Ti": 2}, "work_function_eV": 3.51, "largest_move_of_a_slab_atom_Å": 0.13, "structure_Å": "Ti 6.49 3.34 1.94; C 8.16 2.03 2.94; C 8.02 3.19 3.75; C 6.72 3.16 4.33; C 6.06 1.99 3.87; C 6.94 1.28 3.01; Ti 6.15 6.12 1.99; C 5.99 7.23 4.18; C 6.07 8.22 3.18; C 7.35 8.10 2.55; C 8.05 7.02 3.18; C 7.21 6.50 4.18; Ti 3.54 5.12 1.94; C 1.49 4.58 3.01; C 1.59 6.01 2.92; C 2.69 6.43 3.73; C 3.26 5.27 4.32; C 2.53 4.14 3.88"}}, {"copies": 4, "per_nm²": 3.0, "each_further_copy_eV": {"rev-vdW-DF2": 4.72, "r²SCAN+rVV10": 5.29, "optB88-vdW": 4.61, "RPBE": 6.91, "range": "2.30 eV, 43% of their mean size (0.68 eV without RPBE)", "signs": "agree"}, "mean_of_all_copies_eV": {"rev-vdW-DF2": 4.41, "r²SCAN+rVV10": 4.97, "optB88-vdW": 4.29, "RPBE": 6.15}, "in_rev-vdW-DF2": {"copies_by_their_bonds": {"Ti to 1 N and 4 Ti": 3, "C to 1 Ti; Ti to 1 N and 4 Ti": 1}, "bonds_to_the_slab_Å": {"C–Ti": "2.62", "Ti–N": "1.99", "Ti–Ti": "2.77 to 3.22"}, "to_the_nearest_other_copy_Å": "2.35 to 2.77", "contacts_of_bonding_length_between_copies": {"H–Ti": 2, "C–Ti": 2, "Ti–Ti": 2}, "work_function_eV": 3.36, "largest_move_of_a_slab_atom_Å": 0.12, "structure_Å": "Ti -2.80 4.19 1.97; C -0.73 3.32 2.74; C -0.75 4.72 3.03; C -1.77 4.95 3.99; C -2.38 3.70 4.29; C -1.75 2.69 3.52; Ti 6.92 3.29 1.98; C 7.28 1.66 3.74; C 6.58 2.74 4.34; C 5.30 2.85 3.74; C 5.20 1.83 2.75; C 6.43 1.09 2.76; Ti 6.47 6.03 1.97; C 4.66 6.25 3.52; C 4.73 7.44 2.73; C 5.98 8.08 3.02; C 6.66 7.29 3.99; C 5.84 6.17 4.29; Ti -1.08 10.53 2.02; C -0.93 8.54 3.19; C -0.88 9.53 4.20; C -2.09 10.26 4.19; C -2.93 9.74 3.17; C -2.21 8.66 2.54"}}, {"copies": 5, "per_nm²": 3.7, "each_further_copy_eV": {"rev-vdW-DF2": 4.77, "r²SCAN+rVV10": 5.14, "optB88-vdW": 4.6, "RPBE": 6.91, "range": "2.31 eV, 43% of their mean size (0.54 eV without RPBE)", "signs": "agree"}, "mean_of_all_copies_eV": {"rev-vdW-DF2": 4.48, "r²SCAN+rVV10": 5.0, "optB88-vdW": 4.35, "RPBE": 6.3}, "in_rev-vdW-DF2": {"copies_by_their_bonds": {"Ti to 1 N and 4 Ti": 5}, "bonds_to_the_slab_Å": {"Ti–N": "1.98 to 2.07", "Ti–Ti": "2.85 to 3.27"}, "to_the_nearest_other_copy_Å": "2.37 to 2.90", "contacts_of_bonding_length_between_copies": {"C–Ti": 3, "Ti–Ti": 4}, "mean_bader_charge_e": 0.29, "work_function_eV": 3.44, "moment_of_the_cell_μB": 1.22, "largest_move_of_a_slab_atom_Å": 0.12, "structure_Å": "Ti -2.66 4.14 1.98; C -1.03 2.71 2.98; C 0.07 3.64 3.16; C 0.17 3.92 4.54; C -0.83 3.20 5.22; C -1.56 2.45 4.29; Ti 7.01 3.41 1.96; C 7.28 1.38 3.22; C 7.30 2.44 4.17; C 6.03 3.09 4.13; C 5.23 2.46 3.15; C 5.99 1.38 2.60; Ti 0.96 1.68 2.16; C 2.41 0.02 2.66; C 2.53 0.90 3.78; C 1.30 0.90 4.46; C 0.41 0.03 3.80; C 1.08 -0.53 2.68; Ti 6.23 6.21 1.99; C 5.52 6.34 4.31; C 4.41 5.95 3.52; C 4.08 7.06 2.68; C 5.00 8.11 2.96; C 5.90 7.65 3.94; Ti 9.08 6.73 1.95; C 10.09 5.82 3.79; C 9.07 6.66 4.33; C 9.38 8.00 4.01; C 10.62 8.01 3.30; C 11.08 6.68 3.20"}}, {"copies": 6, "per_nm²": 4.5, "each_further_copy_eV": {"rev-vdW-DF2": 5.64, "r²SCAN+rVV10": 6.15, "optB88-vdW": 5.55, "RPBE": 8.36, "range": "2.81 eV, 44% of their mean size (0.60 eV without RPBE)", "signs": "agree"}, "mean_of_all_copies_eV": {"rev-vdW-DF2": 4.68, "r²SCAN+rVV10": 5.19, "optB88-vdW": 4.55, "RPBE": 6.64}, "in_rev-vdW-DF2": {"copies_by_their_bonds": {"Ti to 1 N and 4 Ti": 4, "C to 1 Ti; Ti to 1 N and 4 Ti": 2}, "bonds_to_the_slab_Å": {"C–Ti": "2.41", "Ti–N": "1.98 to 2.06", "Ti–Ti": "2.73 to 3.32"}, "to_the_nearest_other_copy_Å": "2.21 to 2.86", "contacts_of_bonding_length_between_copies": {"C–Ti": 6, "H–Ti": 2, "Ti–Ti": 4}, "mean_bader_charge_e": 0.22, "work_function_eV": 3.48, "moment_of_the_cell_μB": 1.03, "largest_move_of_a_slab_atom_Å": 0.14, "structure_Å": "Ti -2.51 4.04 1.96; C -0.63 2.88 2.40; C 0.64 3.50 2.89; C 0.43 3.79 4.30; C -0.81 3.36 4.70; C -1.52 2.82 3.57; Ti 7.02 3.46 1.94; C 7.15 1.44 3.17; C 7.25 2.46 4.14; C 6.03 3.20 4.14; C 5.17 2.63 3.17; C 5.85 1.52 2.59; Ti 1.25 1.54 2.08; C 2.38 -0.35 2.75; C 2.67 0.57 3.80; C 1.46 0.91 4.44; C 0.41 0.21 3.81; C 0.96 -0.59 2.76; Ti 6.21 6.21 1.96; C 4.81 7.38 4.70; C 4.67 6.51 3.57; C 4.30 7.32 2.40; C 4.26 8.74 2.89; C 4.61 8.68 4.30; Ti -3.45 6.57 1.97; C -3.34 5.34 3.89; C -4.58 6.09 3.89; C -4.26 7.46 4.05; C -2.84 7.57 4.08; C -2.28 6.27 4.04; Ti 2.23 8.35 2.08; C 1.58 8.24 4.44; C 0.71 9.15 3.80; C 0.04 8.46 2.75; C 0.50 7.10 2.76; C 1.46 6.98 3.81"}}, {"copies": 7, "per_nm²": 5.2, "each_further_copy_eV": {"rev-vdW-DF2": 7.42, "r²SCAN+rVV10": 8.01, "optB88-vdW": 7.44, "RPBE": 10.42, "range": "3.00 eV, 36% of their mean size (0.59 eV without RPBE)", "signs": "agree"}, "mean_of_all_copies_eV": {"rev-vdW-DF2": 5.07, "r²SCAN+rVV10": 5.59, "optB88-vdW": 4.96, "RPBE": 7.18}, "in_rev-vdW-DF2": {"copies_by_their_bonds": {"Ti to 1 N and 4 Ti": 3, "C to 1 Ti; H to 1 Ti; Ti to 1 N and 4 Ti": 1, "no bond to the slab": 1, "C to 1 Ti; Ti to 1 N and 4 Ti": 1, "C to 1 Ti (×2); Ti to 1 N and 4 Ti": 1}, "bonds_to_the_slab_Å": {"C–Ti": "2.43 to 2.60", "H–Ti": "2.00", "Ti–N": "1.99 to 2.18", "Ti–Ti": "2.89 to 3.32"}, "to_the_nearest_other_copy_Å": "2.14 to 2.31", "contacts_of_bonding_length_between_copies": {"C–Ti": 9, "H–Ti": 3, "Ti–Ti": 5}, "mean_bader_charge_e": 0.19, "work_function_eV": 3.06, "moment_of_the_cell_μB": 1.65, "largest_move_of_a_slab_atom_Å": 0.21, "structure_Å": "Ti 6.92 3.49 2.08; C 6.96 1.35 3.06; C 6.85 2.16 4.20; C 5.63 2.88 4.12; C 4.97 2.51 2.93; C 5.77 1.52 2.29; Ti 4.27 7.76 3.36; C 5.23 9.48 4.64; C 5.20 9.85 3.26; C 3.85 10.07 2.92; C 3.06 9.85 4.08; C 3.92 9.49 5.13; Ti 3.37 5.56 1.94; C 2.52 5.57 4.49; C 1.81 5.02 3.43; C 1.39 6.06 2.47; C 2.08 7.28 3.01; C 2.57 7.01 4.42; Ti -0.18 7.67 2.21; C -0.87 7.51 4.62; C -1.99 7.61 3.76; C -1.90 8.85 3.06; C -0.72 9.52 3.52; C -0.12 8.69 4.48; Ti 5.95 6.10 1.95; C 6.64 6.36 4.18; C 7.00 7.49 3.43; C 7.79 7.07 2.29; C 8.16 5.59 2.45; C 7.27 5.21 3.58; Ti 1.02 1.75 2.39; C 1.14 2.17 4.85; C 2.45 2.15 4.32; C 2.69 0.87 3.77; C 1.52 0.09 3.97; C 0.56 0.91 4.63; Ti -2.64 3.94 2.00; C -0.59 3.37 2.66; C -1.10 4.21 3.71; C -2.13 3.51 4.37; C -2.31 2.26 3.75; C -1.37 2.14 2.69"}}], "denser_layers": "With 8 copies PET-MAD's relaxations left no such layer: a copy broke up (18 starts); two copies came within bonding distance (11 starts); a copy rose out of contact with the slab (3 starts). DFT didn't try that count. So the last row is where the search ended, and a real layer may saturate before or after it.", "unevenness": "In rev-vdW-DF2 these counts lie above patches of a thinner and a denser layer: 2 (0.50 eV a cell). Either the copies gather into islands, or the cell or the search missed a lower arrangement.", "lower_structures": ["In rev-vdW-DF2, with 4 in the cell, a start in which a copy broke up ended 1.06 eV a cell lower, so that layer is at best metastable.", "In rev-vdW-DF2, with 6 in the cell, a start in which a copy broke up ended 1.64 eV a cell lower, so that layer is at best metastable."], "whether_the_methods_agree_on_further_copies": {"margin_eV": 0.05, "on_each_member's_sign": {"agree": 7, "disagree": 0}, "on_each_pair's_order": {"agree": 18, "disagree": 3}}, "doubts": ["Some of these results are doubtful; see the notes after them."], "notes_on_the_results": {"doubts": ["The layer of 5 has a moment in r²SCAN+rVV10 that differs from rev-vdW-DF2's by over 2 μB, so that energy may include the slab's own magnetism."]}, "run_times": ["a search for a fragment's layers with the learned potential PET-MAD (219 atoms): 5,148 s on 16 vCPUs (AMD EPYC).", "anneals by molecular dynamics, and relaxations with a learned potential, and not DFT, 7 runs (131 to 197 atoms): 103 to 146 s each on one shared H100.", "relaxations with a learned potential, and not DFT, 7 runs (131 to 197 atoms): 2 to 4 s each on one shared H100.", "rev-vdW-DF2 relaxation of a slab in our DFT code, 28 runs (120 to 197 atoms): 53 to 9,855 s each on 16 vCPUs (AMD EPYC, Intel Xeon).", "rev-vdW-DF2 single point on a slab in our DFT code, with a search for lower electronic states, 9 runs (120 to 197 atoms): 85 to 1,746 s each on 16 vCPUs (AMD EPYC, Intel Xeon).", "r²SCAN+rVV10 single point on a slab in our DFT code, with a search for lower electronic states, 8 runs (120 to 197 atoms): 175 to 2,781 s each on 16 vCPUs (AMD EPYC, Intel Xeon).", "optB88-vdW single point on a slab in our DFT code, with a search for lower electronic states, 8 runs (120 to 197 atoms): 48 to 1,325 s each on 16 vCPUs (AMD EPYC, Intel Xeon).", "RPBE single point on a slab in our DFT code, with a search for lower electronic states, 8 runs (120 to 197 atoms): 37 to 1,936 s each on 16 vCPUs (AMD EPYC, Intel Xeon)."]}